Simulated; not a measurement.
{"formula": "CoMn2O6", "space_group": "C2/m", "property": "lattice thermal conductivity", "of": {"temperature_K": 300}, "method": {"name": "the phonons' Boltzmann equation with three-phonon, four-phonon and isotope scattering but none by spins, and wave-like tunnelling between branches, on forces from r²SCAN+U+rVV10", "program": "The DFT code, phono3py 4.13 and FourPhonon 1.3, with our own scripts for the force constants", "known_error": "In our test of r²SCAN+rVV10 near 300 K on 14 crystals of layers or chains, and none of molecules, it was typically a factor of 1.4 from the measured value, and mostly too high. None of those was a metal or a magnet, or held hydrogen."}, "notes": ["The conductivity is a mean over directions, for the perfect lattice as it is at 0 K, whether or not that survives to this temperature.", "The force constants were fitted to the forces in 158 randomly displaced supercells, with Born charges found by perturbation theory with PBEsol+U, on the crystal as relaxed in that, with a U of 3.32 eV on Co and 3.9 eV on Mn.", "Across weak bonds the value is the least sure: in three layered crystals, other random supercells moved it by 11 to 24%, and the ratio of the best direction to the worst by up to 37%.", "The forces are those of the ferromagnetic state that was calculated, at 0 K. Heat that the spins carry is left out, and so is their scattering of phonons. That scattering would lower the lattice's part, above all where the spins are disordered. In our test at 300 K, MnF₂, MnO and MnTe, and NiO and Fe₂O₃ with a U, came out at 0.7 to 1.4 times their measured conductivities, but Cr₂O₃ at 3.4 times.", "The strongest bonds set the cubic forces' share, which says little of a loosely held atom.", "The carriers' medians are weighted by the heat that each mode carries, and that of the free path needn't be the product of the other two. These medians follow whichever modes still carry the heat, so more scattering can raise them.", "The carriers' speed along a direction is only its part that way, and the figures that name no direction are of the mean.", "Branches are counted from the lowest at each wavevector.", "The phonons' mesh has 918 wavevectors, and a listed mode's share of the heat is that of all its equivalent wavevectors together. The modes nearest Γ also stand for the longer waves that the mesh misses, so their shares, and those of the lowest frequencies, depend on the mesh.", "The grains' walls are taken to scatter every phonon. The values by axis within one grain include tunnelling.", "The crystal is taken as perfectly ordered, and any mixing of its elements on one kind of site, as in a solid solution, would usually lower the conductivity, and greatly if their masses differ widely.", "An element's sites are numbered in the order in which the structure lists them.", "The heat capacity and the diffusivity too are the vibrations' alone.", "Wavevectors q are in the reciprocal axes of the conventional cell.", "The remaining notes are on the crystal's structure and ground state.", "In our tests on oxides, the gap in r²SCAN with a U missed measured ones by 0.5 eV on average, and was about as often too wide as too narrow.", "r²SCAN+U+rVV10 can choose the wrong magnetic order, or give one to a crystal that really has none."], "caution": "The crystal's structure or ground state is in some doubt; see the notes after the results.", "values": {"conductivity_W_per_m_K": 110, "conductivity_by_axis_W_per_m_K": {"a": 76, "b": 180, "c": 58}, "principal_conductivities_W_per_m_K": [4.6, 160, 180], "isotopically_pure_conductivity_W_per_m_K": 120, "conductivity_in_100_nm_grains_W_per_m_K": 54, "conductivity_by_axis_within_one_100_nm_grain_W_per_m_K": {"a": 34, "b": 87, "c": 27}, "frequency_below_which_heat_is_carried_in_100_nm_grains_cm-1": {"50%": 180, "90%": 330}, "percent_of_heat_by_the_lowest_three_branches_in_100_nm_grains": 43, "lattice_thermal_diffusivity_mm2_per_s": 42, "isochoric_heat_capacity_MJ_per_m3_K": 2.74, "heat_carriers": {"median_free_path_nm": 93, "median_speed_km_per_s": 5.2, "median_lifetime_ps": 17, "percent_of_heat_capacity_that_carries_half_the_heat": 5.5}, "heat_carriers_along_the_best_direction": {"median_speed_km_per_s": 4.5, "median_lifetime_ps": 16, "percent_of_heat_capacity_that_carries_half_the_heat": 3.8}, "heat_carriers_along_the_worst_direction": {"median_speed_km_per_s": 1.6, "median_lifetime_ps": 41, "percent_of_heat_capacity_that_carries_half_the_heat": 0.31}, "frequency_below_which_heat_is_carried_cm-1": {"50%": 143, "90%": 293}, "percent_of_heat_by_frequency_cm-1": {"0 to 50": 10, "50 to 100": 23, "100 to 150": 19, "150 to 200": 19, "200 to 250": 11, "250 to 300": 9, "300 to 350": 5, "over 350": 4}, "percent_of_heat_by_branch": {"1": 12, "2": 21, "3": 23, "4": 12, "5": 11, "6": 8, "7 to 27": 13}, "modes_that_carry_the_most_heat": [{"branch": 3, "at": "q = (1/3, 1/17, −1/9)", "equivalent_wavevectors": 4, "frequency_cm-1": 68, "speed_km_per_s": 8.2, "lifetime_ps": 70, "percent_of_heat": 1.6}, {"branch": 3, "at": "q = (0, 0, 1/9)", "equivalent_wavevectors": 2, "frequency_cm-1": 45, "speed_km_per_s": 8.4, "lifetime_ps": 120, "percent_of_heat": 1.4}, {"branch": 3, "at": "q = (0, 1/17, 1/9)", "equivalent_wavevectors": 4, "frequency_cm-1": 74, "speed_km_per_s": 8.5, "lifetime_ps": 63, "percent_of_heat": 1.4}, {"branch": 3, "at": "q = (1/3, 1/17, 0)", "equivalent_wavevectors": 4, "frequency_cm-1": 88, "speed_km_per_s": 8.4, "lifetime_ps": 53, "percent_of_heat": 1.3}, {"branch": 3, "at": "q = (0, 1/17, 0)", "equivalent_wavevectors": 2, "frequency_cm-1": 61, "speed_km_per_s": 8.7, "lifetime_ps": 100, "percent_of_heat": 1.3}, {"branch": 3, "at": "q = (1/3, 0, 0)", "equivalent_wavevectors": 2, "frequency_cm-1": 65, "speed_km_per_s": 8.4, "lifetime_ps": 64, "percent_of_heat": 1.1}, {"branch": 2, "at": "q = (0, 0, 1/9)", "equivalent_wavevectors": 2, "frequency_cm-1": 27, "speed_km_per_s": 5.2, "lifetime_ps": 210, "percent_of_heat": 0.9}, {"branch": 2, "at": "q = (1/3, 1/17, −1/9)", "equivalent_wavevectors": 4, "frequency_cm-1": 42, "speed_km_per_s": 4.9, "lifetime_ps": 100, "percent_of_heat": 0.8}], "heat_capacity_weighted_anharmonic_linewidth_percent_of_frequency": 0.32, "cubic_forces_at_classical_thermal_displacements_percent_of_harmonic": 12, "four_phonon_percent_of_heat_carrying_phonons_scattering": 4, "tunnelling_percent_of_conductivity": 0}, "structure": {"cell": {"a": 12.002, "b": 2.852, "c": 5.5, "beta": 100.34}, "sites": [["Co", "2a", 0, 0, 0], ["Mn", "4i", 0.3341, 0, 0.6689], ["O", "4i", 0.1577, 0, 0.1003], ["O", "4i", 0.1737, 0, 0.5622], ["O", "4i", 0.4931, 0, 0.774]], "relaxed_in": "r²SCAN+U+rVV10 (U = 2.3 eV on Co and 1.7 eV on Mn)", "starting_structure": "a calculated one from the Alexandria database"}, "ground_state": {"method": "r²SCAN+U+rVV10", "program": "dft", "energy_above_hull_meV_per_atom": 120, "magnetic_order": "ferromagnetic", "kind_of_order_is_decided_in_this_method": false}, "notes_on_the_results": {"notes": ["The direction of the lowest principal value lies 36° from c.", "The conductivity would be 6% higher without four-phonon scattering, and 19% lower in the relaxation-time approximation.", "Our own correction for the longest sound waves, which phono3py's mesh samples poorly, gives 6% of the conductivity.", "By the fitted force constants, the lowest optical mode at Γ is 148 cm⁻¹, with 67% of its kinetic energy on Mn and 33% on O (16% on O1 and 11% on O2); and the lowest mode of the waves that double the cell, at q = (1, 0, 1/2), is 38 cm⁻¹, with 42% of its kinetic energy on Mn, 35% on O (12% on O3 and 12% on O2) and 23% on Co. Under 40 cm⁻¹ the fit can be off by tens of cm⁻¹, and can hide a weak instability. A mode can be low because its atoms are heavy, so these shares needn't show which atom is held most loosely.", "A separate calculation of its harmonic spectrum, by frozen waves, found no imaginary mode at its own wavevectors.", "The remaining notes are on the crystal's structure and ground state.", "The magnetic order is undecided, since the lowest states are too close to rank with confidence.", "The gap depends on the order: in r²SCAN+U+rVV10 and on the same k-points, another state, with opposed spins and no net moment, has a gap that is 0.30 eV wider."]}, "run_times": {"this_property": ["Drawing of randomly displaced supercells: 2 s on 4 vCPUs (AMD EPYC).", "r²SCAN+U+rVV10 single point, 162 runs (spin-polarised): from 13 s (27 atoms, 18 k-points) to 62 s (45 atoms, 36 k-points) on 16 vCPUs (AMD EPYC), summing to 69 min.", "PBEsol+U single point, 4 runs (9 atoms, spin-polarised): from 9 s (60 k-points, light settings) to 14 s (120 k-points) on 4 vCPUs (AMD EPYC), summing to 43 s.", "PBEsol+U search for the lowest filling of the orbitals, 2 runs (9 atoms, 30 k-points, spin-polarised, light settings): 7 to 37 s each on 4 vCPUs (AMD EPYC).", "PBEsol+U relaxation, 2 runs (9 atoms, spin-polarised): 18 s (96 k-points, 2 steps) and 47 s (120 k-points, 11 steps) on 4 vCPUs (AMD EPYC).", "PBEsol+U relaxation (9 atoms, 405 k-points, spin-polarised, 2 steps): 13 s on 16 vCPUs (AMD EPYC).", "PBEsol+U single point with band energies (9 atoms, 405 k-points, bands at 182 k-points, spin-polarised): 14 s on 16 vCPUs (AMD EPYC).", "PBEsol+U single point with band energies (9 atoms, 405 k-points, bands at 60 k-points, spin-polarised): 39 s on 4 vCPUs (AMD EPYC).", "PBEsol+U DFPT permittivity and Born charges with their ground state (9 atoms, 160 k-points, further k-points of its own for the field's response, spin-polarised): 49 s on 16 vCPUs (AMD EPYC).", "phono3py and FourPhonon, phonon Boltzmann transport with three-phonon scattering and randomly sampled four-phonon processes, after a fit of force constants to given forces (9 atoms, 918 three-phonon q-points): 5.9 min on 16 vCPUs (AMD EPYC).", "Together these used 21 vCPU-hours."]}}